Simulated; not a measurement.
{"formula": "VCr3Pt12", "space_group": "P4/mmm", "property": "magnetic ground state among collinear orders", "method": {"name": "r²SCAN", "program": "dft", "known_error": "On metals of V to Ni other than oxides and halides in our tests, it told rightly whether a magnet has a net moment or is an antiferromagnet in 82 of 96, made strong magnets' net moments 14% too large on average, and gave moments to 13 of 22 that have no magnetic order. Its competing phases and elements may have used any of our builds. Put on one zero, their energies agreed within 0.13 meV per atom in nine of ten, but about one magnetic run in fifty ended in another state."}, "notes": ["The moments are spins alone, and a site's is that within a sphere whose radius is about 0.4 of its atom's shortest bond.", "A label such as Cr1 counts that element's sites, in the structure's order.", "The values with spin–orbit coupling rest on a further run, with no atom moved and the spins started along c. All the others leave it out.", "The polarisation is averaged over about 0.1 eV.", "Moments that are too large can reverse the polarisation's sign, as they do in iron.", "In our tests r²SCAN made most magnetic metals' net moments too large, a few by over half. A weak moment can be several times too large, and even a large one may not be real."], "caution": "Some of these results are doubtful; see the notes after them.", "values": {"magnetic_order": "ferromagnetic", "kind_of_order_is_decided_in_this_method": true, "net_moment_μB_per_formula_unit": 10.18, "magnetisation_T": 0.5, "site_moments_μB": {"V": 1.42, "Cr1": 3.05, "Cr2": 3.18, "Pt1": -0.13, "Pt2": -0.04, "Pt3": -0.1, "Pt4": -0.1, "Pt5": -0.07}, "spin_polarisation_at_fermi_level_percent": 51, "with_spin_orbit": {"sizes_of_spin_moments_μB": {"V": 1.4, "Cr": {"from": 3.06, "to": 3.18}}, "net_spin_moment_μB_per_formula_unit": 10.26}, "without_it_on_the_same_k_points": {"sizes_of_spin_moments_μB": {"V": 1.42, "Cr": {"from": 3.06, "to": 3.19}}, "net_spin_moment_μB_per_formula_unit": 10.26}, "list_of_orders": [{"order": "parallel spins", "energy_meV_per_magnetic_atom": 0}, {"order": "spins opposed in half of the Cr1–Cr2 pairs at 3.88 Å, none of the V–V pairs at 3.89 Å and half of the Cr2–V pairs at 3.92 Å", "energy_meV_per_magnetic_atom": 19.3}, {"order": "spins opposed in all of the Cr1–Cr2 pairs at 3.88 Å, all of the V–V pairs at 3.89 Å and all of the Cr2–V pairs at 3.92 Å", "energy_meV_per_magnetic_atom": 25}, {"order": "Cr opposed to V (spins opposed in none of the Cr1–Cr2 pairs at 3.88 Å, none of the V–V pairs at 3.89 Å and all of the Cr2–V pairs at 3.92 Å)", "energy_meV_per_magnetic_atom": 28}]}, "structure": {"cell": {"a": 3.894, "c": 15.601}, "sites": [["V", "1a", 0, 0, 0], ["Cr", "1b", 0, 0, 0.5], ["Cr", "2g", 0, 0, 0.2513], ["Pt", "1c", 0.5, 0.5, 0], ["Pt", "1d", 0.5, 0.5, 0.5], ["Pt", "2h", 0.5, 0.5, 0.2491], ["Pt", "4i", 0, 0.5, 0.123], ["Pt", "4i", 0, 0.5, 0.3753]], "relaxed_in": "r²SCAN", "starting_structure": "a calculated one from the Alexandria database"}, "ground_state": {"method": "r²SCAN", "program": "dft", "energy_above_hull_meV_per_atom": 0}, "notes_on_the_results": {"notes": ["By their coarse meshes of k-points, the list's energies can be several meV off.", "This is the lowest state found from 13 collinear starts. The list's distances and energies, per V or Cr atom, are from rougher runs with fewer k-points, on the structure relaxed from parallel spins. With the two compared states relaxed and with the full k-points, the best other state lies 16.4 meV per V or Cr atom higher. The list leaves out further states, from +49 up."]}}